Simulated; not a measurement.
{"formula": "Nb2Ir2InSb", "space_group": "I-42d", "property": "Mössbauer parameters", "of": {"nucleus": "193Ir"}, "method": {"name": "r²SCAN", "program": "dft", "known_error": "These runs use's own PAW data, which differ from the ground state's."}, "notes": ["Spin–orbit coupling is left out, which can move the gradients at and beside Ir, In and Sb. In our tests it moved some heavy elements' by next to nothing, and Bi's in Bi₂Se₃ by over half.", "Where the asymmetry is near 1, the signs and Vzz's axis say little.", "The remaining notes are on the crystal's structure and ground state.", "In an intermetallic compound, boride, carbide or silicide of a transition metal, the gap in r²SCAN can be too wide as well as too narrow."], "structure": {"cell": {"a": 6.198, "c": 12.418}, "sites": [["Nb", "8c", 0, 0, 0.2465], ["Ir", "8d", 0.2589, 0.25, 0.125], ["In", "4a", 0, 0, 0], ["Sb", "4b", 0, 0, 0.5]], "relaxed_in": "r²SCAN", "starting_structure": "a calculated one from the Open Quantum Materials Database"}, "values": {"sites": {"Ir": {"isomer_shift_mm_per_s": 1.03, "quadrupole_splitting_mm_per_s": 1.11, "Vzz_1e21_V_per_m2": 6.49, "asymmetry": 0.84, "Vzz_axis": "at 34° to its shortest bond (to Sb)"}}}, "ground_state": {"method": "r²SCAN", "program": "dft", "energy_above_hull_meV_per_atom": 0, "magnetic_order": "none"}, "notes_on_the_results": {"notes": ["The parameters are for atoms at rest. Velocities are for the γ ray of 73 keV. The splitting has the sign of eQVzz, for the ground level's tabulated quadrupole moment Q of +751 mb (Stone, IAEA, INDC(NDS)-0833, 2021).", "By Löwdin's projections in the DFT code, Ir's d orbitals hold 8.02 electrons, and dxy + dx²−y² − (dxz + dyz)/2 − dz² is +0.01, with z along the axis of Vzz. These counts move charge from anions to cations, so they compare only between sites with like neighbours, and to about 0.03 electron. A positive imbalance makes Vzz more positive, but uneven p orbitals, which aren't counted, often outweigh it.", "The isomer shift is against Ir metal, from the density at the nucleus by a straight line that is fitted to the measured shifts of 7 sites. So few sites make the known error itself unsure, and five of them are complex ions, which we calculated in salts of our own choice."]}, "run_times": {"this_property": ["r²SCAN single point with electric field gradients (12 atoms, 144 k-points): 22 s on 4 vCPUs (Intel Xeon).", "r²SCAN single point (12 atoms, 144 k-points): 26 s on 4 vCPUs (AMD EPYC).", "Together these used 3.2 vCPU-minutes."]}}